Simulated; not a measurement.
{"what": "Modifying a surface, as before an etch: added I, on bare VN(100)", "coverage": "1 I atom in the cell, which is 1.5 per nm², or 1/8 for each (1×1) cell of the unreconstructed face", "series": "The coverage changes, through 1, 2, 4, 6 and 8 in the cell.", "method": "Plane-wave PAW DFT in our DFT code, with a smooth cutoff centred on 570 eV, a shifted 4×4 mesh, a dipole correction, and Gaussian smearing of 0.2 eV, extrapolated to zero. Slabs and gases were relaxed in r²SCAN+rVV10. RPBE and rev-vdW-DF2 are single points on the r²SCAN+rVV10 structures and lattice, and of those only rev-vdW-DF2 has dispersion. The cell keeps the untreated lattice, so a modified layer can be strained. Energies have no zero-point, thermal or spin–orbit terms, and none is a barrier. Each slab's energy had a search for lower electronic states, spin-polarised ones included. Each gas is the lowest of a few shapes, in each functional's own lowest spin, which needn't be the measured ground state.", "starting_surface": "V₃₂N₃₂, over 67.0 Å². The slab was cut from the bulk crystal, with 4 atomic layers. The lowest 2 are held at the bulk's places.", "search": "Basin hopping with short anneals, on the learned potentials PET-MAD-XS and PET-MAD-S (1.6), which have no spin, tried 5,047 structures, with the added atoms on the surface, in its bonds and beneath it. The lowest structures with other added elements were also tried here, first on a learned potential. The surface's own atoms could move, but none was added or lost. A structure didn't count if a molecule had come off, if two like added atoms had bonded, if one lay among the held atoms, or if it stood over 6 Å above the starting top. DFT calculated 1 of them and relaxed 1, with PET-MAD-S choosing the optimiser's steps. The lowest in this cell needn't be the real surface's form, nor one that it can reach.", "known_errors": "This surface's values haven't been checked against measurements. On elemental metals, r²SCAN+rVV10 overbound 14 measured adatoms by a mean 12% of their bonds (0.41 eV), and RPBE erred by 5%. Against nine measured enthalpies of reactions among main-group gases, the bare electronic energies were off by a mean 2% (0.16 eV) in r²SCAN+rVV10, 8% in RPBE, 5% in rev-vdW-DF2 and 2% in HSE06. Against four of tungsten's fluorides, which also lack spin–orbit coupling, r²SCAN+rVV10 overbound by a mean 7% (0.9 eV). Removal energies haven't been checked against measurements, and aren't etch rates. They can jump by several eV between coverages, with how well the hole heals. Of about 1,600 whose remaining atoms another calculation also reached, a fifth were over 10% lower with the rest in its lowest known form. RPBE's removal energies can be far below the others'. In one test each on Si, TiN and HfO₂, relaxing the slabs in RPBE at its own volume raised them by 1, 5 and 19% (up to 0.65 eV), which closed under a fifth of that difference. A second search, twice as hard and from another seed, ended over 0.05 eV a cell above or below the first in 3 of 78 plain overlayers, and in 33 of 76 rebuilt layers. Those 33 differed by a median 3% of the mean reaction energy (0.04 eV), and four by over 10%. On the same structures and one k-point, VASP differed from our DFT code by a mean 0.7% in both 173 reaction energies (0.01 eV) and 100 removal energies (0.03 eV). ", "doubts": ["Some of these results are doubtful; see the notes after them."], "lowest_structure_in_r²SCAN+rVV10": "The added atoms lie on the surface, and break none of its back bonds.", "reaction_energies_eV (negative is downhill)": [{"reaction": "1/2 I₂(g) → I(surface)", "mean_from_the_starting_surface": {"r²SCAN+rVV10": -1.57, "RPBE": -0.76, "rev-vdW-DF2": -1.07}, "methods_on_its_sign": "they agree"}, {"reaction": "I(g) → I(surface)", "mean_from_the_starting_surface": {"r²SCAN+rVV10": -2.62, "RPBE": -1.75, "rev-vdW-DF2": -2.18}, "methods_on_its_sign": "they agree"}, {"reaction": "HI(g) → I(surface) + 1/2 H₂(g)", "mean_from_the_starting_surface": {"r²SCAN+rVV10": -1.53, "RPBE": -0.72, "rev-vdW-DF2": -1.06}, "methods_on_its_sign": "they agree"}], "taking_off_an_atom": {"about": "The energy to take one atom of the surface into the gas, alone or with ligands from within 5 Å. PET-MAD-S ranked up to 12 unlike atoms that have enough within that reach, mostly with only their own and the nearest others, and DFT relaxed what the easiest of those left behind. That had no further search, so each value is an upper bound on its reaction's energy in this cell. A lone atom was taken from a modified site. Bonds and moves are net changes, since a like atom can drop into the hole. Only these products were tried.", "from_this_surface": [{"leaves_as": "VI(g)", "its_unpaired_electrons_in_r²SCAN+rVV10": 4, "energy_eV": {"r²SCAN+rVV10": 6.91, "RPBE": 5.32, "rev-vdW-DF2": 6.8}, "methods_on_the_sign": "they agree", "bonds_cut": {"V–N": 5}, "its_ligands": "It had 1 of its 1 ligand already.", "atoms_tried": 2, "largest_move_of_the_rest_Å": 0.17, "doubts": ["Some of these results are doubtful; see the notes after them."], "with_the_rest_in_its_lowest_known_form": {"about": "Another calculation reached a lower structure of the remaining atoms, by taking VBr₄ off the surface with added Br (4 in the cell). Getting there from this one may take several hops, which weren't calculated, or only another order of the spins.", "energy_eV": {"r²SCAN+rVV10": 6.66, "RPBE": 5.39, "rev-vdW-DF2": 6.88}, "doubts": ["Some of these results are doubtful; see the notes after them."], "notes_on_the_results": {"doubts": ["It's magnetic in r²SCAN+rVV10 (34.9 μB over all atoms) but hardly or not at all in rev-vdW-DF2, so that may be r²SCAN's known excess of magnetism.", "In r²SCAN+rVV10 the program warned of: unconfirmed state.", "In RPBE the program warned of: unconfirmed state.", "In rev-vdW-DF2 the program warned of: unconfirmed state."]}}, "notes_on_the_results": {"doubts": ["It's magnetic in r²SCAN+rVV10 (33.0 μB over all atoms) but hardly or not at all in rev-vdW-DF2, so that may be r²SCAN's known excess of magnetism.", "In r²SCAN+rVV10 the program warned of: unconfirmed state.", "In RPBE the program warned of: unconfirmed state.", "In rev-vdW-DF2 the program warned of: unconfirmed state."]}}], "from_the_starting_surface": [{"leaves_as": "V(g)", "its_unpaired_electrons_in_r²SCAN+rVV10": 5, "energy_eV": {"r²SCAN+rVV10": 7.63, "RPBE": 6.79, "rev-vdW-DF2": 8.02}, "methods_on_the_sign": "they agree", "bonds_cut": {"V–N": 5}, "atoms_tried": 1, "largest_move_of_the_rest_Å": 0.19, "doubts": ["Some of these results are doubtful; see the notes after them."], "with_the_rest_in_its_lowest_known_form": {"about": "Another calculation reached a lower structure of the remaining atoms, by taking VBr₄ off the surface with added Br (4 in the cell). Getting there from this one may take several hops, which weren't calculated, or only another order of the spins.", "energy_eV": {"r²SCAN+rVV10": 7.47, "RPBE": 6.84, "rev-vdW-DF2": 8.05}, "doubts": ["Some of these results are doubtful; see the notes after them."], "notes_on_the_results": {"doubts": ["It's magnetic in r²SCAN+rVV10 (34.9 μB over all atoms) but hardly or not at all in rev-vdW-DF2, so that may be r²SCAN's known excess of magnetism.", "In r²SCAN+rVV10 the program warned of: unconfirmed state.", "In RPBE the program warned of: unconfirmed state.", "In rev-vdW-DF2 the program warned of: unconfirmed state."]}}, "notes_on_the_results": {"doubts": ["It's magnetic in r²SCAN+rVV10 (34.2 μB over all atoms) but hardly or not at all in rev-vdW-DF2, so that may be r²SCAN's known excess of magnetism.", "In r²SCAN+rVV10 the program warned of: unconfirmed state.", "In RPBE the program warned of: unconfirmed state.", "In rev-vdW-DF2 the program warned of: unconfirmed state."]}}]}, "the_modified_layer": {"about": "All in r²SCAN+rVV10, as means over each group. For the surface's own atoms, two numbers are the values before and after the modification. Bonds are judged by distance. A back bond joins two of the starting surface's atoms, other than H and terminal groups, and counts as broken once it's 25% longer or another atom has gone into it. ICOHP (more negative for a stronger covalent bond, and not a bond energy) and the bond order ICOBI come from our DFT code's own, still provisional projection, and compare only between bonds of the same elements. Bader's charges are left out where their basins are in doubt. Löwdin's depend on the projection, and show only trends.", "added_atoms": [{"atoms": "1 I, bonded to 1 V", "height_over_those_Å": 2.71, "Bader_charge_e": -0.56, "Löwdin_charge_e": -0.4, "I–V": {"length_Å": 2.705, "ICOHP_eV": -2.74, "ICOBI": 0.62}}], "lowest_and_highest_added_atom_over_the_starting_top_Å": [2.72, 2.72], "mean_distance_to_the_nearest_like_added_atom_Å": {"I": 8.18}, "the_surface's_atoms": [{"atoms": "1 V, bonded to 1 I of the added atoms", "rise_Å": 0.18, "Bader_charge_e": [1.68, 1.68], "change_of_Löwdin_charge_e": -0.05, "size_of_the_Hirshfeld_moment_μB": [1.23, 1.42], "back_bonds_an_atom": {"before": 5.0, "kept": 5.0}, "kept_back_bonds": {"to": "N", "length_Å": [2.045, 2.093], "ICOHP_eV": [-3.38, -3.0], "ICOBI": [0.531, 0.446]}}], "broken_back_bonds_in_the_cell": 0, "the_cell's_net_and_summed_absolute_moments_μB": {"before": [5.45, 36.8], "after": [4.76, 37.0], "note": "19.2 of that last sum lies on the held atoms at the slab's back, and not in the modified layer."}}, "levels_eV": {"work_function_before_and_after": {"r²SCAN+rVV10": [3.64, 5.34], "RPBE": [3.5, 4.87], "rev-vdW-DF2": [4.04, 5.2]}, "its_change": {"r²SCAN+rVV10": 1.7, "RPBE": 1.37, "rev-vdW-DF2": 1.16}}, "other_structures": {"others_that_r²SCAN+rVV10_relaxed_to_within_0.01_to_0.2_eV_a_cell": 0}, "structure": {"about": "Relaxed in r²SCAN+rVV10, in Cartesian Å, and without its 32 deepest atoms.", "cell": [[8.183, 0.0, 0.0], [0.0, 8.183, 0.0], [0.0, 0.0, 26.0]], "added": ["I 6.14 6.14 11.07"], "others": ["V 6.14 6.13 8.36", "N 2.05 4.10 8.33", "N 4.10 2.05 8.33", "N 2.05 8.18 8.33", "N 8.18 2.05 8.33", "N 6.14 0.02 8.30", "N 4.07 6.14 8.30", "N 0.02 6.14 8.29", "N 6.14 4.07 8.29", "V 2.05 2.04 8.18", "V 4.10 8.18 8.16", "V 0.00 4.10 8.16", "V 8.18 8.18 8.16", "V 4.09 4.09 8.16", "V 6.14 2.05 8.10", "V 2.05 6.14 8.10", "N 6.14 2.05 6.21", "N 2.05 6.14 6.21", "V 4.13 6.14 6.21", "V 6.14 8.14 6.21", "V 6.14 4.13 6.21", "V 8.14 6.14 6.20", "V 2.05 4.07 6.20", "V 0.02 2.05 6.20", "V 2.05 0.02 6.20", "V 4.07 2.05 6.20", "N 8.18 8.18 6.19", "N 4.09 4.09 6.19", "N 4.09 0.00 6.19", "N 0.00 4.09 6.19", "N 2.05 2.04 6.18", "N 6.14 6.14 6.16"]}, "notes_on_the_results": {"doubts": ["It's magnetic in r²SCAN+rVV10 (37.0 μB over all atoms) but hardly or not at all in rev-vdW-DF2, so that may be r²SCAN's known excess of magnetism.", "In r²SCAN+rVV10 the program warned of: unconfirmed state.", "In RPBE the program warned of: unconfirmed state.", "In rev-vdW-DF2 the program warned of: unconfirmed state.", "Of the starting surface: It's magnetic in r²SCAN+rVV10 (36.8 μB over all atoms) but hardly or not at all in rev-vdW-DF2, so that may be r²SCAN's known excess of magnetism.", "Of the starting surface: In r²SCAN+rVV10 the program warned of: unconfirmed state.", "Of the starting surface: In RPBE the program warned of: unconfirmed state.", "Of the starting surface: In rev-vdW-DF2 the program warned of: unconfirmed state."]}, "run_times": ["r²SCAN+rVV10 relaxation of the starting surface in our DFT code, with other functionals' single points (64 atoms): 5,488 s on 16 vCPUs (AMD EPYC).", "r²SCAN+rVV10 relaxations of a gas in our DFT code, with other functionals' single points, 6 runs (1 to 2 atoms): 29 to 3,846 s each on 8 vCPUs (AMD EPYC, AMD EPYC 9755).", "relaxations with the treatment undone, on the learned potential PET-MAD-S (1.6): 33 s on 32 vCPUs (Intel Xeon 6975P-C).", "r²SCAN+rVV10 relaxations of the surfaces that products leave behind, in our DFT code, with other functionals' single points, 2 runs (63 atoms): 2,286 to 4,002 s each on 32 vCPUs (AMD EPYC, Intel Xeon 6975P-C).", "basin hopping on the learned potentials PET-MAD-XS and PET-MAD-S (1.6), 2 runs (65 atoms): 509 to 628 s each on 16 vCPUs (AMD EPYC, Intel Xeon).", "r²SCAN+rVV10 relaxations of a coverage's candidates in our DFT code, with other functionals' single points (65 atoms): 4,199 s on 32 vCPUs (Intel Xeon Platinum 8375C).", "relaxations with a learned potential, and not DFT, 2 runs (65 atoms): 1 s each on one shared H100.", "a look for atoms to remove, on the learned potential PET-MAD-S (1.6): 24 s on 32 vCPUs (AMD EPYC 9755)."]}